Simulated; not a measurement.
{"formula": "Ag2BeSiO4", "space_group": "Pca2_1", "property": "Bader charges", "method": {"name": "r²SCAN, with Bader's analysis of the density", "program": "our DFT code", "known_error": "In our tests on over 100 crystals, our DFT code's and VASP's mean charges of an element differed by 0.01 e in the median, and by about 0.3 e at most, in perchlorates, where our DFT code's match a calculation with all the electrons."}, "notes": ["A Bader charge is not an oxidation state: in a salt it's usually smaller, and in an alloy it also counts how the atoms share the space.", "Our own script averages the atoms' charges, and gives any maximum of the density on a bond between two like atoms of a non-metal or metalloid to those atoms.", "The remaining notes are on the crystal's structure and ground state.", "r²SCAN puts Cu's and Ag's filled d levels too high, so such a compound's gap is typically 0.8 to 1.5 eV too narrow, and can close."], "values": {"mean_charges_e": {"Ag": 0.64, "Be": 1.77, "Si": 3.31, "O": -1.59}, "mean_basin_volumes_Å3": {"Ag": 16.8, "Be": 1.4, "Si": 2.7, "O": 12.8}}, "structure": {"cell": {"a": 10.041, "b": 4.912, "c": 14.408}, "sites": [["Ag", "4a", 0.0056, 0.0174, 0], ["Ag", "4a", 0.0073, 0.5003, 0.3813], ["Ag", "4a", 0.2433, 0.0108, 0.6297], ["Ag", "4a", 0.2401, 0.5018, 0.7493], ["Be", "4a", 0.0053, 0.0327, 0.2505], ["Be", "4a", 0.2393, 0.4909, 0.5057], ["Si", "4a", 0.0095, 0.5334, 0.1312], ["Si", "4a", 0.2435, -0.0077, 0.8766], ["O", "4a", 0.0078, 0.7884, 0.6554], ["O", "4a", 0.0079, 0.2879, 0.7258], ["O", "4a", 0.1046, 0.3717, 0.5564], ["O", "4a", 0.1145, 0.8709, 0.821], ["O", "4a", 0.1496, 0.1018, 0.2996], ["O", "4a", 0.1578, 0.5905, 0.0876], ["O", "4a", 0.1959, 0.2441, 0.9434], ["O", "4a", 0.1938, 0.7468, 0.4393]], "relaxed_in": "r²SCAN", "starting_structure": "a calculated one from the Materials Project"}, "ground_state": {"method": "r²SCAN", "program": "our DFT code", "energy_above_hull_meV_per_atom": 26, "magnetic_order": "none"}, "run_times": {"this_property": ["Our DFT code, r²SCAN single point with Bader charges (64 atoms, 60 k-points): 66 s on 16 vCPUs (AMD EPYC)."]}}